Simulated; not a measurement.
{"formula": "CaSc2S4", "space_group": "Pnma", "property": "point defect", "of": {"defect": "interstitial Ca"}, "method": {"name": "HSE06 supercell at one k-point, with the atoms held where r²SCAN left them after a search in PBEsol, and corrected for its size", "program": "VASP 6.6.1, with our DFT code for the band gap and the permittivities, and pydefect 0.10.1 for the correction"}, "notes": ["Charges from +2 to 0 were calculated, in a supercell of 84 atoms whose images lie 11.2 Å apart. There, at one mean-value k-point, away from Γ, VASP relaxed six defect structures with PBEsol, and then, with r²SCAN, the best at each charge that the defect held. A relaxation stops, often at its first step in the second functional, once it is predicted to gain under 4 meV more in the first or 8 meV in the second, and that gain is counted. One that runs out of steps may have up to 50 meV left. The size correction (after Kumagai and Oba) uses a static permittivity of 17.9 to 20.0 by axis.", "Only its likeliest places were calculated, so a lower one may have been missed. Only the nearest neighbours are listed, so longer bonds may be left out.", "A shallow level's depth isn't the hybrid's own, since the model takes its mass and permittivity from the study in r²SCAN.", "The remaining notes are on the crystal's structure and ground state.", "The gap in r²SCAN is typically 20 to 30% too narrow, by our tests."], "caution": "Some of these results are doubtful; see the notes after them.", "values": {"host_band_gap_eV": 2.27, "stable_charges": [2, 1, 0], "further_charges_may_be_stable": true, "transition_levels": [{"charges": "+2/+1", "above_valence_band_eV": 2.17, "below_conduction_band_eV": 0.1, "kind": "shallow donor"}, {"charges": "+1/0", "above_valence_band_eV": 2.24, "below_conduction_band_eV": 0.03, "kind": "shallow donor"}]}, "structure": {"cell": {"a": 11.541, "b": 3.735, "c": 13.491}, "sites": [["Ca", "4c", 0.2399, 0.25, 0.1668], ["Sc", "4c", 0.0574, 0.25, 0.3879], ["Sc", "4c", 0.0857, 0.25, 0.9033], ["S", "4c", 0.0916, 0.25, 0.5748], ["S", "4c", 0.298, 0.25, 0.831], ["S", "4c", 0.3747, 0.25, 0.533], ["S", "4c", 0.4668, 0.25, 0.285]], "relaxed_in": "r²SCAN", "starting_structure": "a measured one from the Crystallography Open Database"}, "ground_state": {"method": "r²SCAN", "program": "our DFT code", "energy_above_hull_meV_per_atom": 0, "magnetic_order": "none"}, "notes_on_the_results": {"notes": ["VASP then ran HSE06 on two of the defect's structures and on the perfect cell, with the atoms held. Those are the states that were stable in r²SCAN or might become so, and the hybrid hasn't tested any other charge. The valence-band top is the perfect cell's highest level, moved by r²SCAN's step from its k-point to the true top, and the gap of 2.3 eV is HSE06's by our DFT code.", "As the Fermi level rises through the gap, the defect's charge goes from +2 to +1, then 0. (+2/+1) is shallow: no deeper state of its electron was found, and a hydrogen-like model with a calculated band mass of 0.66 free-electron masses binds it by roughly 0.1 eV. (+1/0) is shallow: no deeper state of its electron was found, and a hydrogen-like model with a calculated band mass of 0.66 free-electron masses binds it by roughly 0.025 eV. No negative state was found to be stable in the gap.", "Counting from the valence-band top, the study from r²SCAN's energies, in the same gap, has (+2/+1) shallow, about 0.1 eV from the conduction-band bottom by a hydrogen-like model; (+1/0) shallow, about 0.025 eV from the conduction-band bottom by a hydrogen-like model.", "At a charge of +2, it has 5 S at 2.52 to 2.69 Å, 1 Ca at 2.90 Å and 1 Sc at 3.07 Å.", "No run was made at a negative charge, since the search stops where PBEsol shows no level of the defect's own for more electrons, so such a state isn't ruled out."], "on_the_method": {"known_error": "This sort of defect wasn't checked systematically, but donors' levels deeper than 0.1 eV were 0.3 eV from measured ones on average, and anion vacancies' 0.5 eV."}}, "run_times": {"this_property": ["Our DFT code, r²SCAN single point (28 atoms, 20 k-points): 19 s on 4 vCPUs (Intel Xeon 6975P-C).", "Our DFT code, HSE06 single point with band energies (28 atoms, 24 k-points, bands at 2 k-points): 3.5 min on 32 vCPUs (AMD EPYC).", "Our DFT code, r²SCAN single point with band energies (28 atoms, 48 k-points, bands at 4 k-points): 11 s on 16 vCPUs (AMD EPYC).", "Our DFT code, r²SCAN DFPT Γ-point phonons, permittivity and Born charges with their ground state (28 atoms, 24 k-points, further k-points of its own for the field's response): 3.0 min on 16 vCPUs (AMD EPYC).", "pydefect, finite-size charge corrections, 8 runs: 2 to 3 s each on 4 vCPUs, summing to 18 s.", "Its runs, timed or not, include those on the perfect crystal, and the semilocal search for the defect's structures."]}}